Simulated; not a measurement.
{"formula": "Sc2TiAuO", "space_group": "P4/mmm", "property": "Mössbauer parameters", "of": {"nucleus": "197Au"}, "method": {"name": "r²SCAN", "program": "dft", "known_error": "Those of linear gold(I) were 11 to 38% too small, and those of square-planar gold(III) up to 1.9 mm/s off, most of all where the measured one is near zero. These runs use the DFT code's usual PAW data, as the ground state did."}, "notes": ["The hyperfine field rests on the calculated magnetic order, leaves out its orbital and dipolar parts, which can be as large, and isn't given as a value. It has hardly been tested at this nucleus, and may be several times off.", "Spin–orbit coupling is left out, which can move the gradients at and beside Au. In our tests it moved some heavy elements' by next to nothing, and Bi's in Bi₂Se₃ by over half.", "The gradients are those of the magnetic state, whose order, uneven filling of the orbitals or slight distortion can give a site a gradient or an asymmetry that the structure's symmetry forbids.", "The line was fitted to shifts from −1.47 to +2.45 mm/s, so one outside that range may be further off."], "caution": "The crystal's structure or ground state is in some doubt; see the notes after the results.", "values": {"sites": {"Au": {"isomer_shift_mm_per_s": null, "quadrupole_splitting_mm_per_s": 0.64, "Vzz_1e21_V_per_m2": 6.04, "asymmetry": 0, "Vzz_axis": "along c", "contact_hyperfine_field_T": null}}}, "structure": {"cell": {"a": 4.331, "c": 4.167}, "sites": [["Sc", "2e", 0, 0.5, 0.5], ["Ti", "1a", 0, 0, 0], ["Au", "1c", 0.5, 0.5, 0], ["O", "1b", 0, 0, 0.5]], "relaxed_in": "r²SCAN", "starting_structure": "a calculated one from the Alexandria database"}, "ground_state": {"method": "r²SCAN", "program": "dft", "energy_above_hull_meV_per_atom": 63, "magnetic_order": "antiferromagnetic"}, "notes_on_the_results": {"notes": ["The parameters are for atoms at rest. Velocities are for the γ ray of 77.3 keV. The splitting has the sign of eQVzz, for the ground level's tabulated quadrupole moment Q of +547 mb (Stone, IAEA, INDC(NDS)-0833, 2021).", "At Au the isomer shift comes out as +4.67 mm/s.", "At Au the calculation gives a contact hyperfine field of zero.", "By Löwdin's projections in the DFT code, Au's d orbitals hold 9.53 electrons, and dxy + dx²−y² − (dxz + dyz)/2 − dz² is +0.01, with z along the axis of Vzz. These counts move charge from anions to cations, so they compare only between sites with like neighbours, and to about 0.03 electron. A positive imbalance makes Vzz more positive, but uneven p orbitals, which aren't counted, often outweigh it.", "The isomer shift is against a source in Pt, from the density at the nucleus by a straight line that is fitted to the measured shifts of 12 sites. It misses those by nearly a fifth of their range, so the shift isn't given as a value.", "The remaining notes are on the crystal's structure and ground state.", "Only some starts reach its moments, and DFT often gives such a metal moments that the real one lacks, so this one's may not be real."]}, "run_times": {"this_property": ["r²SCAN single point with electric field gradients (10 atoms, 14×14×14 k-mesh, spin-polarised): 63 s on 16 vCPUs (Intel Xeon).", "r²SCAN single point with electric field gradients on a coarser k-mesh as a check (10 atoms, 11×11×11 k-mesh, spin-polarised): 3.2 min on 4 vCPUs (Intel Xeon).", "r²SCAN single point (10 atoms, 8×8×8 k-mesh, spin-polarised): 1.8 min on 4 vCPUs (Intel Xeon).", "Together these used 37 vCPU-minutes."]}}